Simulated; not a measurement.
{"formula": "RbNa3Ca4Br12", "space_group": "Im-3", "property": "orbital make-up of the electronic states", "method": {"name": "r²SCAN+rVV10, with Löwdin's projections of the states", "program": "our DFT code", "known_error": "In our tests on 61 crystals, our DFT code and VASP agreed within 0.05 eV on a centre and 1 point on a share nine times in ten, but another choice of orbitals often changes a share by 10 to 60% of itself, and typically moves a centre by 0.1 eV, or by 0.3 for an early metal's d and 0.7 for a metal's p."}, "notes": ["Our DFT code projects the states on free atoms' orbitals, made orthogonal by Löwdin's method, and our own script averages over energy, so counts and shares are approximate.", "A shell's centre is the mean energy of the middle 80% of its filled states, over all its element's atoms, and its marks are the means around their 10% and 90% points. Its count includes its share of the bonds, so a formally empty shell has one too.", "Energies are from the valence-band top, and states are counted down to −17 eV. A shell may have gaps between its marks, so its centre is a mean and needn't be a level. Weight in a distant band can pull a mark far out, and the centre too.", "The shares of the highest filled and the lowest empty state are means over any states that are degenerate with them. Those within 0.3 eV can differ, since a flatter band nearby can outweigh that state.", "The empty d shell of Ca is projected on for the shares, and not for the counts.", "The d shell of Ca is wide enough to take in part of the neighbours' states, so its weight in the filled states can be too high.", "These states are calculated without spin–orbit coupling, which would split Br 4p and Rb 4p.", "The remaining notes are on the crystal's structure and ground state.", "The gap of a halide in r²SCAN+rVV10 is typically 25 to 35% too narrow, by our tests."], "caution": "Some of these results are doubtful; see the notes after them.", "structure": {"cell": {"a": 10.807}, "sites": [["Rb", "2a", 0, 0, 0], ["Na", "6b", 0, 0.5, 0.5], ["Ca", "8c", 0.25, 0.25, 0.25], ["Br", "24g", 0, 0.1819, 0.3043]], "relaxed_in": "r²SCAN+rVV10", "starting_structure": "a calculated one from the Alexandria database"}, "values": {"filled_shells": {"Rb 4p": {"electrons_per_atom": 6.0, "centre_eV": -9.0, "lower_mark_eV": -9.0, "upper_mark_eV": -9.0}, "Br 4p": {"electrons_per_atom": 5.8, "centre_eV": -0.97, "lower_mark_eV": -1.9, "upper_mark_eV": -0.2}}, "shares_within_0.3_eV_of_the_valence_band_top_percent": {"Br 4p": 98, "Ca 3d": 2, "the rest": 1}, "shares_within_0.3_eV_of_the_conduction_band_bottom_percent": {"Br 4p": 2, "Ca 3d": 1, "the rest": 97}, "shares_of_the_highest_filled_state_percent": {"Br 4p": 100}, "shares_of_the_lowest_empty_state_percent": {"the rest": 100}}, "ground_state": {"method": "r²SCAN+rVV10", "program": "our DFT code", "energy_above_hull_meV_per_atom": 27, "magnetic_order": "none"}, "notes_on_the_results": {"notes": ["The highest energy at which Rb 4p holds most of the states is −8.97 eV, and the next band begins 6.55 eV above that.", "The rest of the states lies in shells that aren't named, such as most elements' outer s, or in no orbital, as between the atoms. At the conduction-band bottom it is so large that the named shells are a poor description. Most metals' empty p shells aren't projected on, so their neighbours' counts and shares take in part of that weight."]}, "run_times": {"this_property": ["Our DFT code, r²SCAN+rVV10 single point with density of states, 2 runs (20 atoms, 4×4×4 k-mesh, 8×8×8 k-mesh for the density of states): 39 to 55 s each on 16 vCPUs (Intel Xeon).", "Of these, the runs added for the analysis of the shells (methods run: r²SCAN+rVV10) used 10 vCPU-minutes.", "Of these, the runs added for the analysis of the band edges (methods run: r²SCAN+rVV10) used 15 vCPU-minutes.", "A calculation may also rest on runs that weren't added for it."]}}